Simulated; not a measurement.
{"formula": "C6H8Br2HgN2", "space_group": "P-1", "property": "refractive index and optical absorption", "method": {"name": "r²SCAN+rVV10 by independent particles, moved to HSE06's gap, without excitons, local fields, phonons or spin–orbit coupling", "program": "dft", "known_error": "In our tests on 54 crystals with direct gaps over 1.2 eV, it missed the refractive index measured below the gap by 3% on average, while Abbe numbers were about a quarter too high, and absorption near the edge was often only half the measured."}, "notes": ["Local fields would lower the index and the absorption most for light polarised perpendicular to its chains. If p, d or f levels of Hg form a band edge, spin–orbit coupling mixes them, which can brighten a weak or forbidden transition, though not one that parity forbids, and can shrink the spread between polarisations.", "The onsets share the error of HSE06's gap. In our tests on 150 semiconductors to which it gave 1 to 4 eV, HSE06 missed the measured gap by 0.3 eV on average, and was up to about 1 eV too narrow in ionic ones.", "Coordinates of k are in the reciprocal axes of the conventional cell.", "The remaining notes are on the crystal's structure and ground state.", "The gap in r²SCAN+rVV10 is typically 20 to 30% too narrow, by our tests."], "values": {"refractive_index_at_long_wavelengths": 1.87, "electronic_permittivity": 3.49, "refractive_index_at_589_nm": 1.92, "refractive_index_at_589_nm_by_polarisation": {"at 33° from a": 1.76, "at 26° from c": 1.88, "at 53° from b": 2.11}, "birefringence_at_long_wavelengths": 0.312, "birefringence_at_589_nm": 0.35, "abbe_number": 21, "onset_of_direct_absorption_at_1_per_μm_eV": 3.97, "onset_above_band_gap_eV": 0.15, "onset_of_direct_absorption_at_10_per_μm_eV": 4.29, "direct_absorption_at_589_nm_per_μm": 0, "efficiency_of_an_ideal_solar_cell_0.5_μm_thick_by_direct_absorption_percent": 0.0}, "structure": {"cell": {"a": 3.972, "b": 10.283, "c": 12.102, "alpha": 105.68, "beta": 94.95, "gamma": 98.64}, "sites": [["N", "2i", 0.1575, 0.3613, 0.0723], ["N", "2i", 0.2257, 0.2475, 0.2533], ["H", "2i", 0.0879, 0.8428, 0.1211], ["H", "2i", 0.1217, 0.9212, 0.8483], ["H", "2i", 0.2632, 0.3889, 0.7432], ["H", "2i", 0.3394, 0.9449, 0.0507], ["H", "2i", 0.3304, 0.4291, 0.8978], ["H", "2i", 0.4462, 0.7868, 0.0617], ["H", "2i", 0.3613, 0.6405, 0.1856], ["H", "2i", 0.4329, 0.5749, 0.6584], ["Hg", "2i", 0.2606, 0.1517, 0.423], ["C", "2i", 0.0135, 0.7642, 0.9365], ["C", "2i", 0.0189, 0.1793, 0.1556], ["C", "2i", 0.2345, 0.8398, 0.0483], ["C", "2i", 0.3623, 0.4306, 0.1706], ["C", "2i", 0.3982, 0.3717, 0.2616], ["C", "2i", 0.4535, 0.429, 0.8203], ["Br", "2i", 0.2342, 0.0486, 0.6632], ["Br", "2i", 0.2232, 0.6702, 0.4666]], "relaxed_in": "r²SCAN+rVV10", "starting_structure": "a measured one from the Crystallography Open Database"}, "ground_state": {"method": "r²SCAN+rVV10", "program": "dft", "energy_above_hull_meV_per_atom": 235, "magnetic_order": "none"}, "notes_on_the_results": {"notes": ["Every transition is moved up by 0.78 eV, which makes the least direct gap 3.86 eV, as in HSE06. The band gap in HSE06 is 3.82 eV, and without phonons nothing is absorbed between the two.", "The transition across r²SCAN+rVV10's least direct gap, at the zone-boundary point k = (0, 0, 0.5), is forbidden or nearly so: its Kane energy 2|p|²/m is under 0.01 eV. The first transition at that point whose mean Kane energy is 1 eV or more lies 0.66 eV higher.", "Some polarisation reaches 1 per μm at 3.95 eV, and at 4.04 eV all of them do, a spread of 0.09 eV. The first polarisation lies at 46° from b and the last at 31° from a, 84° apart.", "Up to 11 eV, the mean ε₂, smoothed by 0.1 eV, has peaks of 2.8 at 4.9 eV, 5.7 at 6.1 eV, 3.8 at 7.7 eV and 3.3 at 8.2 eV."]}, "run_times": {"this_property": ["HSE06 single point with band energies (38 atoms, 16 k-points, bands at 7 k-points): 31 s on 16 vCPUs (Intel Xeon).", "r²SCAN+rVV10 single point with independent-particle optics (38 atoms, 42 k-points, 181 bands, k·p interpolation between the k-points): 52 s on 16 vCPUs (Intel Xeon).", "r²SCAN+rVV10 single point with independent-particle optics (38 atoms, 42 k-points, 1 k-point for the optics, 57 empty bands): 43 s on 16 vCPUs (Intel Xeon).", "Together these used 34 vCPU-minutes."]}}